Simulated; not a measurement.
{"molecule": "AuBr3", "what": "The cross section and rate for the ionisation of gold tribromide by electrons, with its polarisability, in the gas", "formula": "AuBr3", "about": "Each species is calculated as one molecule in vacuum, in its lowest form found. Molecules are chosen to fill series, and some have never been made.", "series": ["The ions of MBr3, in the gas", "The ions of AuX3, in the gas", "The ions of AuBrₙ, in the gas"], "method": {"structure": "The lowest form found of the neutral, a singlet, from starts that the learned potential OrbMol-v2 proposed. It was relaxed in ωB97X-D3(BJ), in PySCF.", "cross_section": "The binary-encounter-Bethe (BEB) model of Kim and Rudd (Phys. Rev. A 50, 3954), a formula with no fitted constant, on the binding and kinetic energies of Hartree–Fock orbitals from PySCF 2.15.1. Those are in def2-TZVP. The level with the largest share (90%) of the orbital that ωB97X-D3(BJ)'s ion lacks is moved to ωB97M-V's vertical ionisation energy, as is any that lies above that, and the others keep Hartree–Fock's energies, which are often too deep. The rates depend strongly on those levels, so they're rougher than the peak. It's the total over all the ions that a collision gives, but leaves out excitation followed by autoionisation. Orbitals of like energies are listed together. Atoms beyond Ne have that basis uncontracted, and SBKJC core potentials, after Huo and Kim (Chem. Phys. Lett. 319, 576). Ionisation from those cores is left out.", "on_G₀W₀'s_levels": "The same sum, on ωB97X-D3(BJ)'s orbitals in that basis, with their binding energies from PySCF's G₀W₀ (density-fitted, by analytic continuation), and with no level moved. Each estimates a band of the photoelectron spectrum, without spin–orbit coupling, though beyond about 20 eV a real band often breaks up into satellites. Levels that DFT puts deeper than 40 eV only keep DFT's energies, and are marked so. A level's make-up is Löwdin's, in the free atoms' orbitals.", "dipole_and_polarisability": "ωB97M-V without its VV10 term, in PySCF, with all electrons in x2c-TZVPPall and diffuse functions. The polarisability is the electronic part alone, from the dipole in small static fields."}, "checks_against_measurements": ["On 1 measured peak cross section of a transition metal's compound, BEB on Hartree–Fock's levels is off by 0.30 Å² (2.0%), but that is too few to judge. BEB on G₀W₀'s levels is off by 9.7%.", "The rates, and the cross sections away from the peak, aren't checked.", "On 23 measured first photoelectron bands of transition metals' compounds (mostly closed shells), G₀W₀ is off by a mean of 0.25 eV (2.6%) and at most 0.7 eV, which passes the limit of 5% that was set beforehand. Their deeper levels aren't checked.", "On 16 measured polarisabilities (of hydrides, halides, three metallocenes and OsO4), ωB97M-V is off by a mean of 0.31 Å³ (3.6%), which passes the limit of 6% that was set beforehand, as do its trends. It had no case like this one, so this counts as unchecked."], "doubts": ["Some of these results are doubtful; see the notes after them."], "vertical_ionisation_energy_eV": {"ωB97M-V": 9.97, "PBE0-D3(BJ)": 9.82, "r²SCAN-D4": 9.65, "B2GP-PLYP-D3(BJ)": 10.07, "CCSD(T)": 9.96}, "Hartree–Fock_orbitals_[binding_eV,kinetic_eV,electrons]": [[10.9, 21.2, 2, "moved to the ionisation energy"], [11.1, 25.1, 2], [11.5, 25.3, 2], [11.7, 20.0, 2], [12.0, 17.9, 2], [12.5, 21.1, 2], [12.9, 20.8, 2], [13.7, 30.1, 2], [16.6, 46.9, 2], [17.1, 55.5, 2], [17.2, 65.6, 4], [18.3, 62.6, 2], [28.1, 14.5, 4], [29.0, 14.0, 2], [79.6, 68.2, 6], [132.4, 52.4, 2]], "BEB_cross_section_Å²": {"10 eV": 0.00406, "12 eV": 0.546, "15 eV": 2.9, "20 eV": 6.76, "30 eV": 11.7, "50 eV": 15.5, "70 eV": 16.0, "100 eV": 15.3, "200 eV": 11.9, "500 eV": 6.92, "1000 eV": 4.18}, "its_peak": {"eV": 68, "Å²": 16.0}, "BEB_rate_coefficient_for_Maxwellian_electrons_m³_per_s": {"kT = 2 eV": {"value": 4.1e-16, "with_the_methods'_highest_and_lowest_ionisation_energies": [4e-16, 4.5e-16]}, "kT = 3 eV": {"value": 3.6e-15, "with_the_methods'_highest_and_lowest_ionisation_energies": [3.5e-15, 3.8e-15]}, "kT = 5 eV": {"value": 2.4e-14, "with_the_methods'_highest_and_lowest_ionisation_energies": [2.3e-14, 2.4e-14]}, "kT = 10 eV": {"value": 1.2e-13, "with_the_methods'_highest_and_lowest_ionisation_energies": [1.2e-13, 1.2e-13]}}, "on_G₀W₀'s_levels": {"G₀W₀_levels_[binding_eV,kinetic_eV,electrons,make-up]": [[10.2, 23.3, 2, "96% Br 4p"], [10.2, 28.2, 2, "89% Br 4p"], [10.8, 22.3, 2, "95% Br 4p"], [10.8, 27.2, 2, "90% Br 4p"], [11.2, 18.3, 2, "95% Br 4p"], [11.5, 22.0, 2, "93% Br 4p"], [12.0, 21.0, 2, "95% Br 4p"], [12.6, 42.7, 2, "44% Au 5d, 34% Br 4p"], [14.3, 61.1, 4, "89% Au 5d"], [14.9, 45.6, 2, "54% Au 5d, 36% Br 4p"], [15.2, 45.4, 2, "57% Au 5d, 35% Br 4p"], [15.2, 57.0, 2, "84% Au 5d"], [24.0, 14.8, 4, "93% Br 4s"], [25.0, 14.2, 2, "89% Br 4s"], [70.7, 68.9, 6, "100% Au 5p", "DFT's"], [119.4, 53.8, 2, "99% Au 5s", "DFT's"]], "BEB_cross_section_Å²": {"12 eV": 1.01, "15 eV": 3.85, "20 eV": 8.45, "30 eV": 14.0, "50 eV": 18.0, "70 eV": 18.4, "100 eV": 17.5, "200 eV": 13.5, "500 eV": 7.78, "1000 eV": 4.68}, "its_peak": {"eV": 65, "Å²": 18.5}, "BEB_rate_coefficient_for_Maxwellian_electrons_m³_per_s": {"kT = 2 eV": 5.8e-16, "kT = 3 eV": 4.8e-15, "kT = 5 eV": 3e-14, "kT = 10 eV": 1.4e-13}, "agreement": "Its first level, at 10.15 eV, is within 1% of ωB97M-V's vertical ionisation energy without its spin–orbit shift. Its peak is 15% above that on Hartree–Fock's levels, and its rate at kT = 3 eV is 34% above theirs."}, "in_ωB97M-V": {"dipole_moment_D": 0.04, "mean_polarisability_Å³": 17.1}, "atoms_in_ωB97X-D3(BJ)_Å": "Au 0.000 0.000 0.000; Br -0.388 1.538 -1.729; Br -2.110 0.310 1.024; Br 2.178 -0.575 -0.724", "notes_on_the_results": {"doubts": ["In ωB97M-V, AuBr3⁺ at the neutral's structure is a mixture of spins (⟨S²⟩ is 0.99, against 0.75 for a pure doublet), and no energy is corrected for that.", "In r²SCAN-D4, AuBr3⁺ at the neutral's structure slid away from the electronic state that it started in."]}, "run_times": ["ωB97X-D3(BJ) relaxations of a neutral species, with its vibrations, and its single points in four functionals and with spin–orbit coupling, and its ions at that structure, its Hartree–Fock orbitals and its dipole in small fields, in PySCF (4 atoms): 1,695 s on 8 vCPUs (Intel Xeon).", "a repeat of a neutral's Hartree–Fock orbitals, in PySCF (4 atoms): 20 s on 16 vCPUs (AMD EPYC).", "ωB97X-D3(BJ) single points of a neutral and its cation, with the neutral's Hartree–Fock orbitals and G0W0 levels, in PySCF (4 atoms): 159 s on 4 vCPUs (Intel Xeon)."]}